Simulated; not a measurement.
{"formula": "SrRhPdBi2", "space_group": "P2_1/m", "property": "plasma frequency and Fermi velocity", "method": {"name": "r²SCAN+rVV10", "program": "The DFT code and BoltzTraP2 26.3.1", "known_error": "In our tests on 28 metals, its plasma frequencies missed the measured ones by 13% in the median and were mostly too high, most of all in the magnets Fe and FeSn, at 1.7 and 2.6 times the measured."}, "notes": ["BoltzTraP2 interpolated the bands from 12948 irreducible k-points. The sums over the Fermi surface are at 300 K, without spin–orbit coupling. The plasma frequency is Drude's, unscreened. All electrons are taken to have one mean free path λ, which isn't calculated. Correlations that make electrons heavier are left out."], "structure": {"cell": {"a": 4.847, "b": 4.697, "c": 10.801, "beta": 92.15}, "sites": [["Sr", "2e", 0.2371, 0.25, 0.2377], ["Rh", "2e", 0.8091, 0.25, 1.0014], ["Pd", "2e", 0.26, 0.25, 0.6358], ["Bi", "2e", 0.2913, 0.25, 0.8866], ["Bi", "2e", 0.7503, 0.25, 0.5031]], "relaxed_in": "r²SCAN+rVV10", "starting_structure": "a calculated one, made by putting other elements into a structure from the Materials Project or the Crystallography Open Database and relaxing it with the learned potential PET-OMat"}, "values": {"plasma_frequency_eV": 3.97, "rms_fermi_velocity_1e5_m_per_s": 5.44, "resistivity_times_mean_free_path_1e-16_ohm_m2": 18.3, "lowest_plasma_frequency_eV": 1.64, "highest_plasma_frequency_eV": 4.87, "resistivity_times_mean_free_path_along_best_axis_1e-16_ohm_m2": 11.7, "resistivity_times_mean_free_path_along_worst_axis_1e-16_ohm_m2": 96.3}, "ground_state": {"method": "r²SCAN+rVV10", "program": "dft", "energy_above_hull_meV_per_atom": 27, "magnetic_order": "none"}, "notes_on_the_results": {"notes": ["The plasma frequency is 4.87 eV along b, 4.56 along a and 1.64 normal to the ab plane, with a root mean square of 3.97. On their own k-mesh, these sums have 0.50 states per eV and atom at the Fermi level.", "The resistivity times λ is 11.7 × 10⁻¹⁶ Ω m² along b, 14.6 along a and 96.3 normal to the ab plane, with a harmonic mean of 18.3."]}, "run_times": {"this_property": ["r²SCAN+rVV10 single point with band energies, 24 runs (10 atoms, 196 k-points): from 13 s (bands at 88 k-points) to 51 s (bands at 1,295 k-points) on 16 vCPUs (AMD EPYC), summing to 13 min.", "BoltzTraP2, band interpolation and Boltzmann transport, 4 runs (10 atoms, 6 bands): from 3 s (88 irreducible k-points) to 13 s (1,700 irreducible k-points) on 4 vCPUs (AMD EPYC), summing to 27 s.", "BoltzTraP2, band interpolation and Boltzmann transport, 2 runs (10 atoms, 6 bands): 53 s (4,732 irreducible k-points) and 9.4 min (12,948 irreducible k-points) on 32 vCPUs (Intel Xeon).", "Together these used 8.9 vCPU-hours."]}}